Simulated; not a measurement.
{"material": "amorphous Sb₂₉Se₇₁", "family": "infrared chalcogenide glasses", "design": {"base": "Se", "second": "Sb", "second_percent": 29, "third": null, "third_percent": 0, "fourth": null, "fourth_percent": 0}, "nominal_atomic_percent": {"Sb": 29.0, "Se": 71.0}, "method": "One cell of this glass. A learned potential (a NEP) made a melt of about 100 atoms at 1400 K. The DFT code then cooled it on r²SCAN+rVV10's own forces, from 1200 to 300 K at 14 K/ps under 0.3 GPa, at Γ, with large-core PAW datasets, a cutoff of 300 eV, a smearing of 0.15 eV, steps of 10 fs and a loose convergence of the electrons. It then relaxed the atoms and the volume at 0 K, with its usual datasets. One cell's values scatter about the glass's. The load was chosen to bring six trial glasses near their measured densities when a learned potential cooled them. So fast a quench leaves more disorder than a real glass has, and the composition may really crystallise or unmix. The DFT code calculated the cells in r²SCAN+rVV10 at Γ, without spin. A cell counts as relaxed if no force is over 0.15 eV/Å. A learned potential proposes how the ions follow a strain or a field, and directions in which it slides are pinned. That can leave one cell's modulus a fifth too high. The moduli are Voigt's averages, an upper bound. Neighbours are counted within 0.4 Å of the sum of their covalent radii but not across four-membered rings, and their means are over the atoms. The mean bond length averages each kind of bond's median. The formation energy is from the elements' crystals, in the same build and at the same cutoff but on their own k-meshes, with no correction. The electrons' responses are plain r²SCAN's. ε∞ and the Born charges are by perturbation theory, on a shifted 2×2×2 mesh. The spectrum is the DFT code's, of independent electrons on a 2×2×2 mesh, with the empty bands raised by HSE06's shift. Tauc's line is fitted where α is 100,000 to 400,000 per cm. The index is at 1550 nm, from that spectrum alone. The index leaves out the defects' absorption, below the Tauc gap or under 0.25 eV in r²SCAN. From that cut up to the foot of the range of Tauc's fit, or to 0.2 eV above the cut if that is higher, ε₂ is capped by a curve of Tauc's form, (1 − cut/E)², which is scaled to meet the spectrum there, so that ε₂ falls to zero with no step. That shape is a choice. The cut, and the share of ε₂ that the cap keeps, are the whole glass's. A nearly gapless cell's index can be a fifth from the others'. In plain r²SCAN this cell's gap is 1.17 eV at Γ, but 1.06 eV on the spectrum's mesh, so a gap at Γ overstates its band gap.", "check_against_measurements": "None of these values has been checked against measurements.", "atoms_in_the_cell": {"Sb": 30, "Se": 73}, "density_g_per_cm3": 4.928, "youngs_modulus_gpa": null, "mean_coordination": 2.311, "mean_bond_length_angstrom": 2.562, "formation_energy_ev_per_atom": -0.108, "static_dielectric_constant": 21.732, "refractive_index": 3.036, "tauc_gap_ev": 1.361, "bulk_modulus_gpa": null, "shear_modulus_gpa": null, "electronic_dielectric_constant": 9.311, "hse06_gap_between_levels_at_gamma_ev": 1.595, "failures": [], "structure_relaxed_by_dft": {"cubic_cell_side_angstrom": 14.695, "positions_angstrom": {"Sb": [[1.447, 0.033, 12.202], [7.101, 9.805, 14.6], [7.746, 4.417, 13.809], [2.073, 10.081, 6.166], [4.361, 2.789, 14.306], [10.736, 2.05, 14.538], [12.512, 14.123, 11.46], [11.662, 2.179, 6.164], [6.984, 6.836, 8.612], [13.195, 4.992, 8.82], [13.629, 11.239, 14.071], [12.107, 12.76, 7.197], [2.36, 8.194, 11.467], [4.564, 13.311, 7.435], [13.974, 4.953, 4.791], [3.486, 7.066, 6.04], [0.156, 0.989, 8.236], [2.866, 3.456, 6.892], [8.485, 14.032, 7.167], [4.296, 4.461, 3.278], [11.011, 7.407, 10.929], [3.36, 10.846, 13.984], [2.16, 13.675, 2.707], [6.823, 0.376, 4.368], [5.047, 5.333, 11.679], [6.914, 14.494, 0.78], [14.1, 9.647, 8.595], [9.378, 6.742, 1.237], [13.494, 11.651, 3.798], [6.916, 10.159, 6.498]], "Se": [[3.095, 3.802, 12.296], [12.414, 1.819, 8.652], [9.013, 14.166, 2.323], [7.876, 3.238, 6.78], [10.914, 14.325, 0.839], [9.789, 10.363, 11.281], [4.917, 11.566, 5.508], [2.869, 6.641, 3.586], [0.324, 10.065, 2.369], [10.128, 5.463, 13.739], [4.963, 4.959, 6.484], [2.395, 11.038, 2.961], [6.017, 8.243, 4.728], [5.555, 12.55, 1.991], [6.281, 1.827, 11.108], [14.333, 13.783, 2.485], [14.686, 6.264, 1.127], [11.473, 10.937, 2.328], [13.976, 4.289, 0.041], [14.647, 13.656, 9.879], [9.545, 9.062, 0.12], [5.369, 13.482, 12.627], [14.164, 2.426, 5.365], [2.958, 6.812, 13.63], [3.129, 0.525, 14.299], [6.849, 6.372, 0.822], [1.103, 11.121, 12.638], [7.836, 6.737, 5.1], [8.461, 2.715, 0.964], [8.599, 2.508, 11.521], [1.136, 2.857, 9.811], [11.561, 4.651, 3.367], [9.461, 0.644, 12.65], [7.043, 10.788, 2.349], [10.218, 13.19, 8.904], [10.939, 10.616, 6.084], [14.129, 2.67, 1.694], [9.889, 11.253, 4.123], [1.297, 5.542, 6.987], [7.406, 12.486, 11.759], [3.635, 6.526, 9.878], [5.939, 3.67, 9.723], [13.037, 8.661, 13.635], [8.899, 7.659, 7.002], [8.017, 7.214, 11.08], [1.999, 9.966, 8.817], [5.564, 0.892, 6.632], [13.588, 14.476, 13.761], [3.874, 13.088, 10.845], [14.42, 8.824, 6.165], [12.14, 5.583, 6.558], [14.666, 2.202, 11.762], [10.461, 9.373, 9.238], [6.818, 12.605, 8.614], [2.806, 4.096, 1.199], [11.403, 14.353, 5.306], [4.357, 9.854, 11.814], [3.053, 8.588, 0.527], [10.753, 5.073, 9.8], [0.879, 12.483, 6.2], [8.321, 12.09, 13.902], [7.491, 9.568, 11.344], [11.898, 2.483, 2.577], [12.486, 11.491, 11.731], [2.312, 14.11, 5.348], [13.775, 7.425, 10.033], [2.606, 2.82, 4.404], [9.06, 1.707, 8.131], [5.313, 1.238, 2.462], [5.561, 8.994, 8.381], [3.29, 0.628, 10.248], [12.848, 7.719, 1.094], [8.326, 2.558, 4.588]]}}, "notes_on_the_results": {"why_null": "Values of youngs_modulus_gpa, bulk_modulus_gpa and shear_modulus_gpa that aren't known to be sound are left out."}, "run_times": ["melt and quench on a learned NEP in LAMMPS, and an anneal on PET-MAD-S 1.6, of which only 4 hot melts are used here, 6 runs (97 to 103 atoms): 684 to 1,301 s each on 4 vCPUs (AMD EPYC, Intel Xeon).", "r²SCAN+rVV10 dynamics in the DFT code, for one of a quench's four stages, 16 runs (97 to 103 atoms): 2,446 to 9,288 s each on 16 vCPUs (AMD EPYC, Intel Xeon).", "r²SCAN+rVV10 relaxation, 4 runs (97 to 103 atoms): 114 to 489 s each on 8 vCPUs (Intel Xeon).", "r²SCAN+rVV10 elastic constants in the DFT code, with the ions' moves proposed by the learned potential PET-MAD-S 1.6, 4 runs (97 to 103 atoms): 211 to 526 s each on 16 vCPUs (AMD EPYC, Intel Xeon).", "r²SCAN optical spectrum and HSE06 levels in the DFT code, 4 runs (97 to 103 atoms): 168 to 490 s each on 16 vCPUs (Intel Xeon).", "r²SCAN response to a field in the DFT code, 4 runs (97 to 103 atoms): 324 to 826 s each on 16 vCPUs (AMD EPYC, Intel Xeon).", "r²SCAN+rVV10 force constants in the DFT code, along moves proposed by the learned potential PET-MAD-S 1.6, 4 runs (97 to 103 atoms): 162 to 596 s each on 16 vCPUs (AMD EPYC, Intel Xeon)."]}